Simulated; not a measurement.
{"formula": "C22H29BO4", "space_group": "P1", "property": "refractive index and optical absorption", "method": {"name": "r²SCAN+rVV10 by independent particles, moved to HSE06's gap, without excitons, local fields, phonons or spin–orbit coupling", "program": "dft", "known_error": "In our tests on three crystals of molecules or rare-gas atoms the refractive index was 6 to 9% too high, partly because their relaxed cells are denser than the measured ones."}, "notes": ["Local fields, which are strong in a molecule or a molecular ion, would lower the index most along its bonds, and can halve the birefringence, though they hardly changed a carbonate's.", "The onsets rest on HSE06's gap, which is too narrow in such crystals, and leave out excitons, which lower a real edge and so take back much of that error, or reverse it. In our two tests, that gap lay 0.3 and 0.4 eV above the measured edge of absorption.", "Coordinates of k are in the reciprocal axes of the conventional cell.", "The remaining notes are on the crystal's structure and ground state.", "In a crystal of molecules, the gap in r²SCAN+rVV10 was typically 35 to 45% narrower than by G₀W₀ in our tests."], "values": {"refractive_index_at_long_wavelengths": 1.69, "electronic_permittivity": 2.86, "refractive_index_at_589_nm": 1.73, "refractive_index_at_589_nm_by_polarisation": {"at 34° from b": 1.57, "nearly perpendicular to the bc plane": 1.74, "at 54° from c": 1.87}, "birefringence_at_long_wavelengths": 0.256, "birefringence_at_589_nm": 0.307, "abbe_number": 22, "onset_of_direct_absorption_at_1_per_μm_eV": 4.05, "onset_above_band_gap_eV": 0.01, "onset_of_direct_absorption_at_10_per_μm_eV": 4.07, "direct_absorption_at_589_nm_per_μm": 0, "efficiency_of_an_ideal_solar_cell_0.5_μm_thick_by_direct_absorption_percent": 0.0}, "structure": {"cell": {"a": 6.132, "b": 9.086, "c": 10.064, "alpha": 69.05, "beta": 74.21, "gamma": 71.61}, "sites": [["C", "1a", 0, 0, 0], ["C", "1a", -0.0023, 0.2144, 0.3097], ["C", "1a", 0.0307, 0.7682, 0.2227], ["C", "1a", 0.0537, 0.5297, 0.4541], ["C", "1a", 0.1047, 0.0906, 0.8713], ["C", "1a", 0.1165, 0.103, 0.4424], ["C", "1a", 0.1351, 0.865, 0.0911], ["C", "1a", 0.161, 0.6343, 0.3105], ["C", "1a", 0.1696, 0.2361, 0.1671], ["C", "1a", 0.1672, 0.6384, 0.8822], ["C", "1a", 0.197, 0.4945, 0.5706], ["C", "1a", 0.3237, 0.968, 0.4116], ["C", "1a", 0.3498, 0.0514, 0.8287], ["C", "1a", 0.383, 0.8245, 0.0473], ["C", "1a", 0.4059, 0.5273, 0.8574], ["C", "1a", 0.4067, 0.593, 0.2636], ["C", "1a", 0.4863, 0.9212, 0.915], ["C", "1a", 0.5139, 0.6854, 0.1374], ["C", "1a", 0.686, 0.5169, 0.6416], ["C", "1a", 0.7892, 0.1669, 0.2995], ["C", "1a", 0.8006, 0.6172, 0.5018], ["C", "1a", 0.9449, 0.0346, 0.5741], ["H", "1a", -0.0016, 0.1908, 0.8008], ["H", "1a", 0.0339, 0.9767, 0.6667], ["H", "1a", 0.0562, 0.6417, 0.8123], ["H", "1a", 0.0838, 0.5962, 0.9948], ["H", "1a", 0.0791, 0.3274, 0.082], ["H", "1a", 0.1142, 0.4285, 0.6763], ["H", "1a", 0.1818, 0.7613, 0.8618], ["H", "1a", 0.2125, 0.6081, 0.5776], ["H", "1a", 0.2378, 0.1236, 0.1373], ["H", "1a", 0.2682, 0.8851, 0.3784], ["H", "1a", 0.3154, 0.2771, 0.1727], ["H", "1a", 0.3721, 0.4194, 0.5481], ["H", "1a", 0.4003, 0.4104, 0.8532], ["H", "1a", 0.3964, 0.8992, 0.51], ["H", "1a", 0.4288, 0.124, 0.7265], ["H", "1a", 0.4597, 0.0146, 0.3264], ["H", "1a", 0.5052, 0.5062, 0.9406], ["H", "1a", 0.5146, 0.487, 0.3282], ["H", "1a", 0.6749, 0.89, 0.8821], ["H", "1a", 0.6501, 0.173, 0.393], ["H", "1a", 0.7025, 0.6511, 0.1058], ["H", "1a", 0.6926, 0.6398, 0.4224], ["H", "1a", 0.7202, 0.2483, 0.2023], ["H", "1a", 0.7914, 0.7352, 0.5114], ["H", "1a", 0.7963, 0.1307, 0.5992], ["H", "1a", 0.8111, 0.0298, 0.0324], ["H", "1a", 0.8424, 0.0435, 0.2913], ["H", "1a", 0.842, 0.8032, 0.2516], ["H", "1a", 0.8821, 0.9438, 0.5572], ["B", "1a", 0.0532, 0.368, 0.4274], ["O", "1a", 0.1959, 0.2184, 0.478], ["O", "1a", 0.5337, 0.6091, 0.7205], ["O", "1a", 0.7239, 0.3699, 0.6767], ["O", "1a", 0.9168, 0.3714, 0.3381]], "relaxed_in": "r²SCAN+rVV10", "starting_structure": "a measured one from the Crystallography Open Database"}, "ground_state": {"method": "r²SCAN+rVV10", "program": "dft", "energy_above_hull_meV_per_atom": 133, "magnetic_order": "none"}, "notes_on_the_results": {"notes": ["Every transition is moved up by 0.68 eV, which makes the least direct gap 4.05 eV, as in HSE06. That is also its band gap, to within 0.02 eV.", "The transition across r²SCAN+rVV10's least direct gap, at the zone-boundary point k = (0.5, 0, 0.5), is weak: its Kane energy 2|p|²/m is 0.75 eV, as a mean over polarisations. The first transition at that point whose mean Kane energy is 1 eV or more lies 0.67 eV higher. But absorption is strong just above that gap, so the transition across the least direct gap doesn't describe the edge.", "Some polarisation reaches 1 per μm at 4.05 eV, and at 5.98 eV all of them do, a spread of 1.93 eV. The first polarisation lies nearly perpendicular to the bc plane and the last at 15° from b, 86° apart. In between, the strongest absorption falls back to 0.00 per μm, at 4.60 eV.", "Up to 11 eV, the mean ε₂, smoothed by 0.1 eV, has peaks of 0.97 at 4.2 eV, 6.7 at 4.9 eV, 1.6 at 5.6 eV and 1.2 at 7.4 eV."]}, "run_times": {"this_property": ["HSE06 single point with band energies (56 atoms, 12 k-points, bands at 8 k-points): 83 s on 16 vCPUs (Intel Xeon).", "r²SCAN+rVV10 single point with independent-particle optics (56 atoms, 45 k-points, 198 bands, k·p interpolation between the k-points): 75 s on 16 vCPUs (Intel Xeon).", "r²SCAN+rVV10 single point with independent-particle optics (56 atoms, 45 k-points, 1 k-point for the optics, 76 empty bands): 65 s on 16 vCPUs (Intel Xeon).", "Together these used 59 vCPU-minutes."]}}